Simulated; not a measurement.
{"formula": "Be2SnSiP4", "space_group": "I-4", "property": "electric field gradients and quadrupole couplings", "method": {"name": "r²SCAN", "program": "dft", "known_error": "In our tests on 74 crystals, 83 quadrupole couplings of various elements lay typically 10% from the measured ones, and within 25% four times in five, though small ones can be far off."}, "notes": ["The gradients are for atoms at rest. Vzz is the tensor's principal value of largest size. A coupling is the size of eQVzz/h, for the isotope's tabulated quadrupole moment Q (Stone, IAEA, INDC(NDS)-0833, 2021). A site's number counts its element's sites in the structure's order.", "Spin–orbit coupling is left out, which can move the gradients at and beside Sn. In our tests it moved some heavy elements' by next to nothing, and Bi's in Bi₂Se₃ by over half.", "The remaining notes are on the crystal's structure and ground state.", "The gap in r²SCAN is typically 20 to 30% too narrow, by our tests."], "structure": {"cell": {"a": 5.262, "c": 10.539}, "sites": [["Be", "2a", 0, 0, 0], ["Be", "2c", 0, 0.5, 0.25], ["Sn", "2b", 0, 0, 0.5], ["Si", "2d", 0, 0.5, 0.75], ["P", "8g", 0.2187, 0.2283, 0.1327]], "relaxed_in": "r²SCAN", "starting_structure": "a calculated one from the Open Quantum Materials Database"}, "values": {"sites": {"Be1": {"Vzz_1e21_V_per_m2": -0.105, "asymmetry": 0.0, "Vzz_axis": "along c", "isotope": "9Be", "quadrupole_coupling_size_MHz": 0.134, "highest_NQR_line_MHz": 0.067}, "Be2": {"Vzz_1e21_V_per_m2": 0.074, "asymmetry": 0.0, "Vzz_axis": "along c", "isotope": "9Be", "quadrupole_coupling_size_MHz": 0.095, "highest_NQR_line_MHz": 0.048}, "Sn": {"Vzz_1e21_V_per_m2": -0.78, "asymmetry": 0.0}, "Si": {"Vzz_1e21_V_per_m2": 0.53, "asymmetry": 0.0}, "P": {"Vzz_1e21_V_per_m2": -7.24, "asymmetry": 0.68}}}, "ground_state": {"method": "r²SCAN", "program": "dft", "energy_above_hull_meV_per_atom": 18, "magnetic_order": "none"}, "run_times": {"this_property": ["r²SCAN single point with electric field gradients (8 atoms, 245 k-points): 6 s on 4 vCPUs (AMD EPYC)."]}}